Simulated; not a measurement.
{"formula": "V3Rh2Pt", "space_group": "Imma", "property": "magnetic moments under pressure", "method": {"name": "r²SCAN, from cells of slightly less and more volume with the shape and atoms relaxed, at 0 K", "program": "dft", "known_error": "In our tests of r²SCAN on three strongly magnetic metals, the net moment's fall with pressure was within 12% of the measured one in two of them, but three times too small in YFe₂, and in 29 crystals whose d ln m/d ln V was 1 or more, another meta-GGA found no magnetic order in half, and typically differed by a factor of two in the rest."}, "notes": ["The values leave out spin–orbit coupling.", "The remaining notes are on the crystal's structure and ground state.", "r²SCAN can give a metal moments that are too large, or that the real one lacks, and can choose the wrong order."], "caution": "The crystal's structure or ground state is in some doubt; see the notes after the results.", "structure": {"cell": {"a": 3.853, "b": 7.414, "c": 11.525}, "sites": [["V", "4a", 0, 0, 0], ["V", "8h", 0, 0.0078, 0.335], ["Rh", "4e", 0, 0.25, 0.1657], ["Rh", "4e", 0, 0.25, 0.5013], ["Pt", "4e", 0, 0.25, 0.8333]], "relaxed_in": "r²SCAN", "starting_structure": "a calculated one from the Alexandria database"}, "values": {"log_moment_slope_with_log_volume": 5.99, "hydrostatic_bulk_modulus_GPa": 226}, "ground_state": {"method": "r²SCAN", "program": "dft", "energy_above_hull_meV_per_atom": 26, "magnetic_order": "ferrimagnetic", "kind_of_order_is_decided_in_this_method": false}, "notes_on_the_results": {"notes": ["With 2% less and more volume (steps of 0.02 in ln V), and the shape and atoms relaxed, in the same magnetic order, the pressure changes by +4.74 and −4.28 GPa, which is a bulk modulus of 226 GPa. Each 1% of volume changes a by 0.36%, b by 0.26% and c by 0.38%.", "The integral of the spin density's size, which is 0.48 μB per atom, changes by −12.34% when squeezed and by +11.64% when stretched, so d ln m/d ln V is 5.99. The net moment changes by −0.097 and +0.097 μB per formula unit.", "The remaining notes are on the crystal's structure and ground state.", "The magnetic order is undecided, since the lowest states are too close to rank with confidence."]}, "run_times": {"this_property": ["r²SCAN relaxation in a fixed cell, 8 runs (12 atoms, 540 k-points, spin-polarised): from 44 s (1 step) to 2.0 min (3 steps) on 16 vCPUs, summing to 11 min."]}}